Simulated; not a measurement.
{"formula": "NdTaO4", "space_group": "C2/c", "property": "band gap", "method": {"name": "HSE06, without phonons or spin–orbit coupling, but for the values that name the coupling", "program": "our DFT code"}, "notes": ["HSE06's band edges were sought on its k-mesh, at points where the ground state's bands lie at or near their edges, and where its own levels pointed to a narrower gap. So a place that symmetry doesn't fix is usually taken from those bands, and is only rough.", "Real 4f levels can lie within the gap, and absorb light below it.", "Coordinates of k are in the reciprocal axes of the conventional cell.", "The remaining notes are on the crystal's structure and ground state.", "Nd is calculated as trivalent, with its 4f electrons held in the core, so their moment and levels are left out. Its PAW file is pslibrary's, regenerated with an added f projector that was set by agreement with VASP.", "The ground state's values with spin–orbit coupling are our DFT code's without it, plus the changes that VASP finds in r²SCAN, since our DFT code can't add it with our PAW files that hold 4f electrons in the core."], "structure": {"cell": {"a": 7.175, "b": 11.302, "c": 5.135, "beta": 130.03}, "sites": [["Nd", "4e", 0, 0.1316, 0.25], ["Ta", "4e", 0, 0.5995, 0.25], ["O", "8f", 0.15, 0.294, 0.6602], ["O", "8f", 0.2356, 0.4684, 0.1993]], "relaxed_in": "r²SCAN", "starting_structure": "a measured one from the Crystallography Open Database"}, "values": {"band_gap_eV": 5.69, "gap_type": "indirect", "valence_top_at": "Γ", "conduction_bottom_at": "zone-boundary point k = (0, 1, 0)", "least_direct_gap_eV": 5.87, "least_direct_gap_at": "near k = (0, 0.85, 0)", "band_gap_with_spin_orbit_eV": 5.66, "least_direct_gap_with_spin_orbit_eV": 5.84}, "ground_state": {"method": "r²SCAN", "program": "our DFT code", "energy_above_hull_meV_per_atom": 0, "band_gap_eV": 4.62, "band_gap_with_spin_orbit_eV": 4.58, "magnetic_order_without_4f_moments": "none"}, "notes_on_the_results": {"notes": ["The gap with spin–orbit coupling is HSE06's, less the 0.03 eV that the coupling takes from the gap in VASP's r²SCAN on this structure. That is only an estimate. The least direct gap with it is estimated in the same way. The coupling can't be added in our DFT code, since our PAW files with 4f electrons in the core are only scalar-relativistic."], "on_the_method": {"known_error": "In our tests on 35 oxides of early transition metals to which it gave over 4 eV, HSE06's gap was always wider than the measured one, mostly an edge of absorption, by 1.0 eV on average."}}, "run_times": {"this_property": ["Our DFT code, HSE06 single point with band energies (12 atoms, 32 k-points, bands at 7 k-points): 58 s on 16 vCPUs (AMD EPYC)."]}}